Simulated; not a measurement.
{"material": "rutile TiO₂ with 1 Sc for Ti and 1 F for O in 8 formula units, in the lowest arrangement found, stress-free", "wanted": "its permittivity, soft modes and gap, as a capacitor's dielectric", "series": ["rutile TiO₂ with 1 M for Ti and 1 F for O in 8 formula units, in the lowest arrangement found, stress-free: M changes", "rutile TiO₂ with 1 Sc for Ti in 8 formula units, made neutral, in the lowest arrangement found, stress-free: what makes it neutral changes", "rutile TiO₂ with n times 1 Sc for Ti and 1 F for O, in the lowest arrangement found, stress-free: the share changes"], "method": "Plane-wave PAW DFT in VASP 6.6.1 (a patched build, r10), at 0 K and without spin, in a neutral periodic cell, Ti₇ScO₁₅F. It has a cutoff of 600 eV, mostly the GW potentials, a correction for Pulay stress, and 16 k-points, moved a quarter of a step off Γ. The learned potential PET-MAD relaxed all 5 distinct arrangements of the added and missing atoms. It then searched for distortions from 184 shaken starts, and PBEsol relaxed its lowest 5 minima and went on from the lowest. The arrangements had two searches, of which the second and longer favoured symmetric ones, and replaced the first only if PBEsol put it 3 meV per formula unit lower. Each functional relaxed the atoms and the lattice itself, and went on downhill wherever a vibration at Γ was unstable, alone or with a strain, whose stiffness was taken from the learned potential. So only distortions with this cell's period were tried. Force constants are by central differences: along all 69 directions in PBEsol, and along the soft and polar ones (11 in r²SCAN+rVV10 and 11 in the LDA) in the others, with PBEsol's between the rest. Optical permittivities and Born charges are by perturbation theory, which VASP doesn't have for meta-GGAs. So each permittivity that is labelled r²SCAN+rVV10 has that functional's structure and forces, but PBEsol's optical part and Born charges on that structure. For fields of 1 MV/cm, the atoms are relaxed at fixed strain under the field's forces on their zero-field Born charges, with the symmetry that the field leaves. Gaps are on a finer mesh through Γ. A hybrid's is for the r²SCAN+rVV10 structure, as PBEsol's gap there plus the hybrid's change from it on a coarse mesh. The dielectric-dependent hybrid is PBE0 with its share of exact exchange set to 1 over PBEsol's mean optical permittivity there.", "definitions": "Permittivities are relative and at fixed strain, for one domain with classical ions at 0 K, and have no part from moving walls, hopping defects or carriers. a, b and c are the conventional axes of the ideal rutile structure, as this cell deforms them. Where it shears them, values along a, b and c are along the three perpendicular directions that lie nearest to them. A mean is a third of the trace. A numerical range is for every force constant being 0.1 eV/Å² stiffer or softer, and a permittivity is given as over a value where a direction that carries a dipole is too flat to resolve. The permittivity between two fields is the change in electric displacement over the change in field, each applied to the relaxed cell. An axis's soft mode is the lowest transverse vibration that gives at least a tenth of the ions' permittivity along it, or else the one that gives most. Where several give about a tenth, a slight change in the forces can change which that is. A negative frequency is an imaginary one. A polar distortion is one that allows a polarisation which the ions on their ideal sites wouldn't, and may be only a dopant's off-centring. Shifts are from the nearest ideal sites, less the anions' mean shift. Their polarisation has no part from the electrons, and includes that of the atoms that move around a dopant or vacancy, which isn't ferroelectricity. Space groups hold within 0.012 Å, and coordinations are Hoppe's effective ones. A cell's framework is the bonds of the cations on Ti's sites, up to 1.3 times each one's mean length. The cell counts as its phase while it keeps most of the ideal framework's bonds, gains few others, and keeps roughly its shape, so it may be tilted, distorted, or rebuilt around a dopant.", "known_errors": ["Against measurements, where the first method is judged by marks that were set beforehand. In these checks alone, a cell with any polar distortion counts as having a 1/ε of 0, since none of the measured crystals is ferroelectric.", "1/ε of rutile, anatase, SnO₂ and GeO₂ at room temperature, in r²SCAN+rVV10, PBEsol and the LDA: 7 values are off by a mean 27%, 31% and 21%, or with signs −23%, −31% and −19% (mark 20%). That misses.", "1/ε of rutile, titanates and BaZrO₃ under 50 K, in r²SCAN+rVV10, PBEsol and the LDA: 6 values are off by a mean 32%, 49% and 31%, or with signs −27%, −49% and −2.7% (mark 20%). That misses.", "1/ε between undoped oxides or their axes, in r²SCAN+rVV10, PBEsol and the LDA: 20 changes are off by 23%, 24% and 26% of their mean size (mark 50%); the sign is right in 20, 20 and 20 of 20 (mark 80%). That passes. Scored again afterwards, with each polar cell's own permittivity: 20 changes are off by 24%, 26% and 26% of their mean size; the sign is right in 20, 19 and 20 of 20.", "1/ε with doping or alloying, in rutile, perovskites and MgO, where Al in rutile has only a sign, in r²SCAN+rVV10, PBEsol and the LDA: 7 changes are off by 132%, 122% and 136% of their mean size (mark 50%); the sign is right in 8, 5 and 7 of 10 (mark 80%). That misses. Scored again afterwards, with each polar cell's own permittivity: 7 changes are off by 62%, 72% and 63% of their mean size; the sign is right in 8, 6 and 7 of 10.", "SrTiO₃'s permittivity between ±1 MV/cm at room temperature, from a fit that is probably extrapolated, and which of two directions in rutile a field lowers more, in r²SCAN+rVV10, PBEsol and the LDA: 1 value is off by 39%, 54% and 17%, or with signs 39%, 54% and 17% (mark 30%); the sign is right in 1, 1 and 1 of 1 (mark 100%). That misses.", "Undoped oxides' soft modes at room temperature, in r²SCAN+rVV10, PBEsol and the LDA: 11 values are off by a mean 17%, 27% and 15%, or with signs −14%, −27% and −9% (mark 15%). That misses.", "Undoped oxides' lattice constants at room temperature, in r²SCAN+rVV10, PBEsol and the LDA: 12 values are off by a mean 0.2%, 0.3% and 1.2%, or with signs −0.2%, −0.3% and −1.2% (mark 0.5%). That passes.", "Undoped oxides' optical permittivity, which for the first method is PBEsol's on its structure, in r²SCAN+rVV10, PBEsol and the LDA: 7 values are off by a mean 15%, 16% and 15%, or with signs 15%, 16% and 15% (mark 10%). That misses.", "Undoped oxides' gaps, mostly optical ones, in HSE06, the dielectric-dependent hybrid, r²SCAN+rVV10, PBEsol and the LDA: 18 values are off by a mean 8%, 6%, 29%, 42% and 40%, or with signs −2.6%, 3.0%, −29%, −42% and −40% (mark 10%); 11 changes are off by 38%, 20%, 38%, 48% and 43% of their mean size (mark 50%); the sign is right in 10, 11, 10, 9 and 10 of 11 (mark 80%). That passes.", "Undoped rutile TiO₂ is much too soft here. Its permittivity in r²SCAN+rVV10 is about 270 along a and 440 along c, against a measured 90 and 167 at room temperature, and 115 and 251 at 4 K (Samara and Peercy). So it probably turns polar too readily with strain or dopants. In PBEsol even the stress-free crystal distorts, by its vibration at (½, ½, ¼), which the real one doesn't.", "A ferroelectric cell's permittivity is that of one frozen domain. So a dopant or strain that makes it more polar can lower it here, and yet raise it at room temperature, by bringing the Curie point nearer. No such permittivity has a check against measurements.", "A finer k-mesh moved a soft mode's force constant by up to 0.1 eV/Å² in rutile, anatase and SrTiO₃, which is about 3% of a permittivity of 100, and 30% of one of 1,000. Equivalent axes can differ by as much. Four cases were repeated whole on finer meshes, which moved their gaps by under 1%.", "In the first 63 repeats in Quantum ESPRESSO, with other potentials, PBEsol's 1/ε differed by a median 3%. Soft crystals differed more: KTaO₃'s permittivity was about 330 here and 2,500 there, and BaO's 109 and 75.", "A doped cell is one arrangement, and not an average over them. So the arrangement, and the cell's shape, can decide the sign of a change, and of a trend with the share.", "The learned potential slightly favours polar forms. Of the first 135 cells that were searched again from another seed, two ended lower, by 1 and 4 meV per formula unit. "], "static_permittivity_along_a_b_c": {"r²SCAN+rVV10": [105, 105, 89.9], "PBEsol": [119, 119, 105], "LDA": [94.2, 94.2, 88.0]}, "mean_static_permittivity": {"r²SCAN+rVV10": 100, "PBEsol": 114, "LDA": 92.1}, "principal_static_permittivities": {"r²SCAN+rVV10": [73.2, 89.9, 138], "PBEsol": [75.8, 105, 161], "LDA": [74.6, 88.0, 114]}, "optical_permittivity_along_a_b_c": {"PBEsol on the r²SCAN+rVV10 structure": [6.55, 6.55, 7.56], "PBEsol": [6.49, 6.49, 7.54], "LDA": [6.63, 6.63, 7.62]}, "along b (the most polarisable axis in PBEsol)": {"static_permittivity's_numerical_range": {"r²SCAN+rVV10": [101, 110], "PBEsol": [113, 125], "LDA": [90.9, 97.7]}, "permittivity_between_fields_of_±1_MV_per_cm": {"r²SCAN+rVV10": 104, "PBEsol": 115, "LDA": 93.4}, "polarisation_gained_in_each_field_uC_per_cm2": {"r²SCAN+rVV10": [9.01, 9.26], "PBEsol": [10.05, 10.06], "LDA": [8.07, 8.29]}, "energy_stored_in_each_field_J_per_cm3": {"r²SCAN+rVV10": [4.43, 4.64], "PBEsol": [4.89, 4.97], "LDA": [3.98, 4.15]}}, "soft_mode_along_a_b_c_per_cm": {"r²SCAN+rVV10": [98, 98, 135], "PBEsol": [96, 96, 127], "LDA": [94, 94, 137]}, "its_share_of_the_ions'_permittivity": {"r²SCAN+rVV10": [0.16, 0.16, 0.19], "PBEsol": [0.14, 0.14, 0.23], "LDA": [0.17, 0.17, 0.16]}, "the_cell's_lowest_and_highest_optical_vibration_per_cm": {"PBEsol": [62, 794]}, "gap_eV": {"r²SCAN+rVV10": 2.41, "PBEsol": 2.06, "LDA": 2.02, "HSE06": 3.64, "dielectric-dependent hybrid": 3.39}, "dielectric-dependent_hybrid's_share_of_exact_exchange": 0.145, "space_group": {"r²SCAN+rVV10": "Imm2, whose arrangement is itself polar", "PBEsol": "Imm2, whose arrangement is itself polar", "LDA": "Imm2, whose arrangement is itself polar"}, "a_b_c_A": {"r²SCAN+rVV10": [4.612, 4.612, 2.993], "PBEsol": [4.62, 4.62, 2.983], "LDA": [4.574, 4.574, 2.962]}, "angles_deg": {"r²SCAN+rVV10": [90.0, 90.0, 91.3], "PBEsol": [90.0, 90.0, 91.4], "LDA": [90.0, 90.0, 91.1]}, "volume_per_formula_unit_A3": {"r²SCAN+rVV10": 31.83, "PBEsol": 31.83, "LDA": 30.98}, "mean_polar_shift_of_Ti_along_a_b_c_A": {"r²SCAN+rVV10": [0.031, -0.031, 0.0], "PBEsol": [0.031, -0.031, 0.0], "LDA": [0.032, -0.032, 0.0]}, "polarisation_of_the_ions'_shifts_by_formal_charges_uC_per_cm2": {"r²SCAN+rVV10": 6.5, "PBEsol": 6.3, "LDA": 6.9}, "what_explains_them_in_r²SCAN+rVV10": {"by_element": {"Sc": {"mean_bond_A": 2.066, "shortest_bond_A": 2.035, "coordination": 6.0, "largest_shift_A": 0.07, "mean_PBEsol_born_charge_along_a_b_c_e": [3.98, 3.98, 5.3]}, "Ti": {"mean_bond_A": 1.945, "shortest_bond_A": 1.8, "coordination": 5.7, "largest_shift_A": 0.18, "mean_PBEsol_born_charge_along_a_b_c_e": [5.98, 5.98, 7.04]}, "F": {"largest_shift_A": 0.01, "mean_PBEsol_born_charge_along_a_b_c_e": [-1.59, -1.59, -1.82]}, "O": {"largest_shift_A": 0.12, "mean_PBEsol_born_charge_along_a_b_c_e": [-2.95, -2.95, -3.52]}}, "framework's_bonds": {"ideal": 48, "lost": 0, "new": 0}, "valence_edge": {"over_the_mean_potential_at_the_oxygen_cores_eV": 122.66, "elements'_shares": {"O": 0.97}}, "conduction_edge": {"over_the_mean_potential_at_the_oxygen_cores_eV": 125.07, "elements'_shares": {"Ti": 0.93, "O": 0.06}}}, "changes": {"from": "rutile TiO₂, stress-free", "1000 over the mean static permittivity": {"r²SCAN+rVV10": 6.9, "PBEsol": 6.7, "LDA": 6.8, "methods_agree_on_the_sign": "yes"}, "the permittivity between fields of ±1 MV/cm along the most polarisable axis": {"r²SCAN+rVV10": -200.0, "PBEsol": -300.0, "LDA": -178.6, "methods_agree_on_the_sign": "yes"}, "the gap, in eV": {"r²SCAN+rVV10": 0.2, "PBEsol": 0.19, "LDA": 0.18, "HSE06": 0.24, "dielectric-dependent hybrid": 0.39, "methods_agree_on_the_sign": "yes"}}, "a_further_search": "A search three times as long as the first, from another seed, ended no more than 0.5 meV per formula unit lower in PBEsol.", "r²SCAN+rVV10_structure": {"cell_A": [[4.56, 4.56, 0.0], [4.664, -4.664, 0.0], [-4.612, 0.052, -5.986]], "fractional_positions": {"Sc": "0.3750 0.8628 0.7500", "Ti": "0.1248 0.6396 0.2495; 0.8750 0.3573 0.7500; 0.2415 0.2627 0.4829; 0.6252 0.1400 0.2505; 0.9980 0.9891 0.9960; 0.7520 0.7430 0.5040; 0.5085 0.5298 0.0171", "F": "0.3750 0.1777 0.7500", "O": "0.3750 0.5543 0.7500; 0.0391 0.7410 0.4805; 0.4414 0.7410 0.4805; 0.1261 0.3223 0.2522; 0.1258 0.9319 0.2516; 0.1939 0.4948 0.9948; 0.8750 0.0656 0.7500; 0.8750 0.6807 0.7500; 0.5561 0.2500 0.5052; 0.9490 0.2500 0.5052; 0.6242 0.4304 0.2484; 0.3086 0.0105 0.0195; 0.7109 0.0105 0.0195; 0.6239 0.8201 0.2478; 0.8010 0.4948 0.9948"}}, "run_times": ["a search with the learned potential PET-MAD, 4 runs (24 atoms): 63 to 171 s each on 16 vCPUs (AMD EPYC, Intel Xeon).", "a search with the learned potential PET-MAD, 3 runs (24 atoms): 96 to 203 s each on 32 vCPUs (AMD EPYC).", "PBEsol relaxation in VASP, 23 runs (24 atoms): 60 to 791 s each on 16 vCPUs (AMD EPYC, Intel Xeon).", "PBEsol forces on displaced atoms in VASP, 6 runs (24 atoms): 779 to 1,225 s each on 16 vCPUs (AMD EPYC, Intel Xeon).", "r²SCAN+rVV10 relaxation in VASP, 3 runs (24 atoms): 306 to 1,155 s each on 16 vCPUs (AMD EPYC, Intel Xeon).", "PBEsol permittivity and Born charges by perturbation theory in VASP, 3 runs (24 atoms): 629 to 1,877 s each on 16 vCPUs (AMD EPYC, Intel Xeon).", "r²SCAN+rVV10 forces on displaced atoms in VASP, 7 runs (24 atoms): 535 to 1,269 s each on 16 vCPUs (AMD EPYC).", "r²SCAN+rVV10 relaxation under constant forces in VASP, 3 runs (24 atoms): 840 to 2,030 s each on 16 vCPUs (AMD EPYC, Intel Xeon).", "r²SCAN+rVV10 levels on a fine mesh in VASP (24 atoms): 830 s on 16 vCPUs (AMD EPYC).", "PBEsol relaxation under constant forces in VASP, 2 runs (24 atoms): 367 to 476 s each on 16 vCPUs (AMD EPYC).", "PBEsol levels on a fine mesh in VASP, 4 runs (24 atoms): 185 to 326 s each on 16 vCPUs (AMD EPYC, Intel Xeon).", "LDA relaxation in VASP, 3 runs (24 atoms): 150 to 293 s each on 16 vCPUs (AMD EPYC).", "LDA forces on displaced atoms in VASP, 4 runs (24 atoms): 122 to 809 s each on 16 vCPUs (AMD EPYC).", "LDA permittivity and Born charges by perturbation theory in VASP (24 atoms): 1,260 s on 16 vCPUs (AMD EPYC).", "LDA relaxation under constant forces in VASP, 2 runs (24 atoms): 394 to 546 s each on 16 vCPUs (AMD EPYC, Intel Xeon).", "LDA levels on a fine mesh in VASP (24 atoms): 334 s on 16 vCPUs (AMD EPYC).", "HSE06 single point in VASP, 3 runs (24 atoms): 556 to 843 s each on 32 vCPUs (AMD EPYC).", "dielectric-dependent hybrid single point in VASP (24 atoms): 549 s on 32 vCPUs (AMD EPYC)."]}